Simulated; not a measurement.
{"formula": "Sm2Cr2Fe15", "space_group": "R-3m", "property": "relaxed structure and formation energy", "method": {"name": "r²SCAN", "program": "our DFT code", "known_error": "On magnetic metals in our tests, it missed measured formation enthalpies by 0.08 eV per atom and volumes by 2% on average. Its competing phases and elements may have used any of our builds. Put on one zero, their energies agreed within 0.13 meV per atom in nine of ten, but about one magnetic run in fifty ended in another state."}, "notes": ["A learned potential took the relaxation's first steps, and DFT finished it. No distortion of lower symmetry was looked for, except any that an order of spins or orbitals brings, so the crystal may be unstable against one.", "The hull is built from a list of measured and predicted phases of these elements, in the same method. Most of those were relaxed by a learned potential and then loosely by DFT, which in a few left the potential's cell as it was.", "The states at the Fermi level are averaged over about 0.1 eV.", "A label such as Fe1 counts that element's sites, in the structure's order.", "Our list of phases has no other structure of this formula, so none was compared.", "Sm is calculated as trivalent, with its 4f electrons held in the core, so their moment and levels are left out. Its PAW file is pslibrary's, regenerated with an added f projector that was set by agreement with VASP.", "Holding 4f in the core leaves false steps in formation energy from one lanthanide to the next. The energy above the hull mostly cancels these steps. r²SCAN puts the magnetic metals Cr, Fe and Co too low in energy beside many of their compounds, so one that has been made can seem unstable, most of all where that element is among its competing phases. In our tests, the formation energies of CoSb, Co₂P, Zr₂Co, HfCo₂, FeGe, FeSi and Cr₃Si lay about 0.1 to 0.2 eV per atom above measured ones, but those of Pt's alloys with Cr or Fe (CrPt₃, FePt, FePt₃ and Fe₃Pt) lay about as far below. A frozen 4f shell overstates the lanthanides' contraction.", "r²SCAN can give a metal moments that are too large, or that the real one lacks, and can choose the wrong order."], "structure": {"cell": {"a": 8.602, "c": 12.393}, "sites": [["Sm", "6c", 0, 0, 0.3393], ["Cr", "6c", 0, 0, 0.0789], ["Fe", "9d", 0.5, 0, 0.5], ["Fe", "18f", 0.3008, 0, 0], ["Fe", "18h", 0.1659, 0.8341, 0.1738]], "relaxed_in": "r²SCAN", "before_relaxation": {"source": "a calculated one from the Materials Project", "space_group": "R-3m", "cell": {"a": 8.423, "c": 12.486}, "sites": [["Sm", "6c", 0, 0, 0.3425], ["Cr", "6c", 0, 0, 0.0861], ["Fe", "9d", 0.5, 0, 0.5], ["Fe", "18f", 0.2981, 0, 0], ["Fe", "18h", 0.1647, 0.8353, 0.1739]]}}, "values": {"formation_energy_eV_per_atom": 0.106, "energy_above_hull_meV_per_atom": 106, "band_gap_eV": 0.0, "states_at_fermi_level_per_eV_per_atom": 0.61, "unenhanced_sommerfeld_coefficient_mJ_per_K2_per_mol_of_atoms": 1.43, "density_g_per_cm3": 7.79, "volume_Å3_per_atom": 13.93, "magnetic_order_without_4f_moments": "ferrimagnetic", "kind_of_order_is_decided_in_this_method": true, "net_moment_without_4f_moments_μB_per_formula_unit": 36.17, "dimensions_of_bonding": 3, "is_polar": false, "nearest_neighbours_Å": {"Cr–Cr": 1.95, "Fe–Fe": 2.45, "Sm–Fe": 3.02}, "neighbours": {"Sm": "18 Fe at 3.02 to 3.28 Å and 1 Cr at 3.23 Å", "Cr": "1 Cr at 1.95 Å, 12 Fe (3 at 2.71, 3 at 2.74 and 6 at 2.77 Å) and 1 Sm at 3.23 Å", "Fe1": "8 Fe (4 at 2.45 and 4 at 2.48 Å), 2 Cr at 2.71 Å and 2 Sm at 3.28 Å [icosahedron]", "Fe2": "8 Fe at 2.45 to 2.62 Å, 2 Cr at 2.77 Å and 2 Sm at 3.02 Å", "Fe3": "8 Fe at 2.48 to 2.62 Å, 1 Cr at 2.74 Å and 3 Sm (1 at 3.14, 1 at 3.21 and 1 at 3.25 Å) [icosahedron]"}, "shortest_distances_of_other_pairs_Å": {"Sm–Sm": 3.98}, "lowest_mixture_of_other_formulas": [{"formula": "Fe", "share_of_atoms": 0.789}, {"formula": "Cr", "share_of_atoms": 0.105}, {"formula": "Sm", "share_of_atoms": 0.105}], "energy_above_that_mixture_meV_per_atom": 106, "lower_form_from_the_search_of_magnetic_orders": {"space_group": "R-3m", "cell": {"a": 8.58, "c": 12.693}, "sites": [["Sm", "6c", 0, 0, 0.3497], ["Cr", "6c", 0, 0, 0.1003], ["Fe", "9d", 0.5, 0, 0.5], ["Fe", "18f", 0.2944, 0, 0], ["Fe", "18h", 0.1659, 0.8341, 0.1756]]}}, "notes_on_the_results": {"notes": ["The search of magnetic orders also led to another form, with space group R-3m and 14.20 Å³ per atom, which is 7 meV per atom lower, and which the energy above the hull doesn't count. That form is ferrimagnetic, with moments of up to 3.10 μB within atomic spheres.", "Neighbours in that form: Sm has 18 Fe at 3.05 to 3.40 Å, 1 Cr at 3.17 Å and 1 Sm at 3.82 Å. Cr has 1 Cr at 2.55 Å, 12 Fe (3 at 2.62, 3 at 2.64 and 6 at 2.83 Å) and 1 Sm at 3.17 Å. Fe1 has 8 Fe (4 at 2.47 and 4 at 2.48 Å), 2 Cr at 2.62 Å and 2 Sm at 3.40 Å [icosahedron]. Fe2 has 8 Fe at 2.48 to 2.67 Å, 2 Cr at 2.83 Å and 2 Sm at 3.05 Å [distorted icosahedron]. Fe3 has 8 Fe at 2.47 to 2.67 Å, 1 Cr at 2.64 Å and 3 Sm (1 at 3.07, 1 at 3.21 and 1 at 3.31 Å) [distorted icosahedron].", "The other values and the later notes are of the crystal, and not of that form.", "The formation energy is relative to rhombohedral Sm, antiferromagnetic bcc Cr and ferromagnetic bcc Fe.", "The relaxed crystal is itself among the listed phases, one from the Materials Project, and the Materials Project or the COD lists a sample in its space group."]}, "run_times": {"relaxation_and_ground_state": ["The learned potential PET-OMat, first guess at the structure, which DFT may not use (19 atoms): 7 s on 4 vCPUs (AMD EPYC).", "Our DFT code, r²SCAN single point (19 atoms, 50 k-points, spin-polarised): 50 s on 4 vCPUs (AMD EPYC).", "Our DFT code, r²SCAN single point, 3 runs (19 atoms, 175 k-points, spin-polarised, light settings): 28 to 37 s each on 16 vCPUs (AMD EPYC), summing to 94 s.", "Our DFT code, r²SCAN relaxation, 6 runs (spin-polarised): from 21 s (19 atoms, 175 k-points, 2 steps) to 3.2 min (38 atoms, 98 k-points, 10 steps) on 16 vCPUs (AMD EPYC), summing to 8.0 min.", "Our DFT code, r²SCAN single point (19 atoms, 175 k-points, light settings): 16 s on 4 vCPUs (AMD EPYC).", "Our DFT code, r²SCAN single point, 23 runs (spin-polarised): from 13 s to 2.1 min (both of those: 19 atoms, 175 k-points, light settings) on 16 vCPUs, summing to 12 min.", "Our DFT code, r²SCAN single point with band energies (19 atoms, 400 k-points, bands at 98 k-points, spin-polarised): 57 s on 16 vCPUs (AMD EPYC).", "Together these used 6.0 vCPU-hours."]}}